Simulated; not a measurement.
{"molecule": "SnMe2F2", "what": "The cross section and rate for the ionisation of difluorodimethyltin by electrons, with its polarisability, in the gas", "formula": "C2H6F2Sn", "ligands": {"Me": "methyl"}, "about": "Each species is calculated as one molecule in vacuum, in its lowest form found. Molecules are chosen to fill series, and some have never been made.", "series": ["The ions of MMe2F2, in the gas", "The ions of SnF2X2, in the gas", "The ions of SnMe2X2, in the gas", "The ions of SnMeₙF2, in the gas", "The ions of SnMe₄₋ₙFₙ, in the gas", "The ions of SnMe2Fₙ, in the gas"], "method": {"structure": "The lowest form found of the neutral, a singlet, from starts that the learned potential OrbMol-v2 proposed. It was relaxed in ωB97X-D3(BJ), in PySCF.", "cross_section": "The binary-encounter-Bethe (BEB) model of Kim and Rudd (Phys. Rev. A 50, 3954), a formula with no fitted constant, on the binding and kinetic energies of Hartree–Fock orbitals from PySCF 2.15.1. Those are in def2-TZVP. The level with the largest share (94%) of the orbital that ωB97X-D3(BJ)'s ion lacks is moved to ωB97M-V's vertical ionisation energy, as is any that lies above that, and the others keep Hartree–Fock's energies, which are often too deep. The rates depend strongly on those levels, so they're rougher than the peak. It's the total over all the ions that a collision gives, but leaves out excitation followed by autoionisation. Orbitals of like energies are listed together. Atoms beyond Ne have that basis uncontracted, and SBKJC core potentials, after Huo and Kim (Chem. Phys. Lett. 319, 576). Ionisation from those cores is left out.", "on_G₀W₀'s_levels": "The same sum, on ωB97X-D3(BJ)'s orbitals in that basis, with their binding energies from PySCF's G₀W₀ (density-fitted, by analytic continuation), and with no level moved. Each estimates a band of the photoelectron spectrum, without spin–orbit coupling, though beyond about 20 eV a real band often breaks up into satellites. Levels that DFT puts deeper than 40 eV only keep DFT's energies, and are marked so. A level's make-up is Löwdin's, in the free atoms' orbitals.", "dipole_and_polarisability": "ωB97M-V without its VV10 term, in PySCF, with all electrons in x2c-TZVPPall and diffuse functions. The polarisability is the electronic part alone, from the dipole in small static fields."}, "checks_against_measurements": ["On 13 measured peak cross sections of main-group molecules (etchants, CO2 and halides of Si, Ga, Ge and Sn), BEB on Hartree–Fock's levels is off by a mean of 1.54 Å² (20.6%), and it misses the limits that were set beforehand (20% in values, 50% in their differences, and 85% of those with the right sign). Its mean signed error is -9.8%, and its largest is 3.71 Å². Its differences between related molecules are 38% off, and 10 of the 11 that are clearly not zero have the right sign. On those 13, BEB on G₀W₀'s levels is off by 22.7%, and misses the limits too. On 7 more (alcohols, oxides of nitrogen and C2H2), which are too few to judge, the two are off by 12.5% and 20.6%, or 16.1% and 19.5% with a rough value for SiMe4.", "The rates, and the cross sections away from the peak, aren't checked.", "On 240 measured photoelectron bands up to 20 eV, of 50 small closed-shell molecules with no metal (matched in order), G₀W₀ is off by a mean of 0.24 eV (1.6%) and at most 1.0 eV, which passes the limit of 3% that was set beforehand. On 58 measured first bands of closed shells, many with heavy atoms, G₀W₀ is off by a mean of 0.15 eV (1.3%) and at most 0.5 eV, which passes the limit of 3% that was set beforehand. Radicals' aren't checked.", "On 16 measured polarisabilities (of hydrides, halides, three metallocenes and OsO4), ωB97M-V is off by a mean of 0.31 Å³ (3.6%), which passes the limit of 6% that was set beforehand, as do its trends. It had no case like this one, so this counts as unchecked."], "vertical_ionisation_energy_eV": {"ωB97M-V": 10.98, "PBE0-D3(BJ)": 10.73, "r²SCAN-D4": 10.46, "B2GP-PLYP-D3(BJ)": 10.94, "CCSD(T)": 11.07}, "Hartree–Fock_orbitals_[binding_eV,kinetic_eV,electrons]": [[11.8, 29.7, 2, "moved to the ionisation energy"], [13.8, 42.0, 2], [15.8, 42.0, 4], [15.8, 80.7, 2], [15.9, 35.4, 4], [16.3, 66.3, 4], [16.5, 66.9, 2], [16.9, 64.1, 2], [18.8, 54.8, 2], [26.2, 32.3, 4], [40.8, 104.1, 4], [306.1, 435.9, 4], [713.7, 1013.4, 4]], "BEB_cross_section_Å²": {"12 eV": 0.112, "15 eV": 0.509, "20 eV": 2.35, "30 eV": 5.77, "50 eV": 9.01, "70 eV": 10.0, "100 eV": 10.2, "200 eV": 8.55, "500 eV": 5.25, "1000 eV": 3.24}, "its_peak": {"eV": 88, "Å²": 10.2}, "BEB_rate_coefficient_for_Maxwellian_electrons_m³_per_s": {"kT = 2 eV": {"value": 9e-17, "with_the_methods'_highest_and_lowest_ionisation_energies": [8.6e-17, 1.1e-16]}, "kT = 3 eV": {"value": 9.8e-16, "with_the_methods'_highest_and_lowest_ionisation_energies": [9.5e-16, 1.1e-15]}, "kT = 5 eV": {"value": 8.4e-15, "with_the_methods'_highest_and_lowest_ionisation_energies": [8.3e-15, 9e-15]}, "kT = 10 eV": {"value": 5.5e-14, "with_the_methods'_highest_and_lowest_ionisation_energies": [5.5e-14, 5.7e-14]}}, "on_G₀W₀'s_levels": {"G₀W₀_levels_[binding_eV,kinetic_eV,electrons,make-up]": [[11.3, 37.6, 2, "66% C 2p"], [12.8, 58.4, 2, "55% F 2p, 33% C 2p"], [13.8, 84.0, 4, "98% F 2p"], [14.3, 68.4, 4, "77% F 2p"], [14.5, 68.5, 2, "73% F 2p"], [15.2, 27.6, 6, "57% C 2p, 34% H 1s"], [15.5, 35.3, 2, "47% C 2p, 27% H 1s"], [17.1, 46.0, 2, "45% F 2p, 24% Sn 5s"], [23.3, 33.0, 4, "52% C 2s, 38% H 1s"], [35.0, 104.6, 4, "91% F 2s"], [280.1, 435.5, 4, "99% C 1s", "DFT's"], [672.2, 1012.9, 4, "100% F 1s", "DFT's"]], "BEB_cross_section_Å²": {"12 eV": 0.0603, "15 eV": 0.592, "20 eV": 3.1, "30 eV": 6.99, "50 eV": 10.5, "70 eV": 11.5, "100 eV": 11.6, "200 eV": 9.6, "500 eV": 5.85, "1000 eV": 3.6}, "its_peak": {"eV": 84, "Å²": 11.7}, "BEB_rate_coefficient_for_Maxwellian_electrons_m³_per_s": {"kT = 2 eV": 1e-16, "kT = 3 eV": 1.2e-15, "kT = 5 eV": 1e-14, "kT = 10 eV": 6.7e-14}, "agreement": "Its first level, at 11.31 eV, is 3% above ωB97M-V's vertical ionisation energy. Its peak is 14% above that on Hartree–Fock's levels, and its rate at kT = 3 eV is 23% above theirs."}, "in_ωB97M-V": {"dipole_moment_D": 4.31, "mean_polarisability_Å³": 9.23}, "atoms_in_ωB97X-D3(BJ)_Å": "Sn 0.000 0.000 0.000; C -1.571 -0.400 -1.344; H -2.518 -0.054 -0.931; H -1.616 -1.477 -1.501; H -1.385 0.097 -2.297; C 0.584 1.890 0.723; H 0.903 2.525 -0.103; H 1.416 1.745 1.411; H -0.244 2.364 1.250; F -0.318 -1.100 1.547; F 1.579 -0.787 -0.768", "run_times": ["ωB97X-D3(BJ) relaxations of a neutral species, with its vibrations, and its single points in four functionals and with spin–orbit coupling, and its ions at that structure, its Hartree–Fock orbitals and its dipole in small fields, in PySCF (11 atoms): 441 s on 8 vCPUs (AMD EPYC).", "ωB97X-D3(BJ) single points of a neutral and its cation, with the neutral's Hartree–Fock orbitals and G0W0 levels, in PySCF (11 atoms): 75 s on 4 vCPUs (Intel Xeon)."]}